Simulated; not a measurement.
{"formula": "Ag5In2", "space_group": "Cccm", "property": "relaxed structure and formation energy", "method": {"name": "r²SCAN", "program": "dft", "known_error": "On alloys and other crystals with few anions or none in our tests, it missed measured formation enthalpies by 0.05 eV per atom and volumes by 1.5% on average. Its competing phases and elements may have used any of our builds. Put on one zero, their energies agreed within 0.13 meV per atom in nine of ten, but about one magnetic run in fifty ended in another state."}, "notes": ["The hull is built from a list of measured and predicted phases of these elements, in the same method. Most of those were relaxed by a learned potential and then loosely by DFT, which in a few left the potential's cell as it was.", "In our tests the cohesive energies of 22 transition metals missed by 0.4 eV per atom on average, and a compound carries its elements' errors in proportion.", "The states at the Fermi level are averaged over about 0.1 eV.", "A label such as Ag1 counts that element's sites, in the structure's order.", "The formation energy is relative to fcc Ag and tetragonal In."], "structure": {"cell": {"a": 7.03, "b": 12.709, "c": 6.004}, "sites": [["Ag", "4a", 0, 0, 0.25], ["Ag", "8h", 0, 0.228, 0.25], ["Ag", "8l", 0.2136, 0.3801, 0], ["In", "8l", 0.1957, 0.6059, 0]], "relaxed_in": "r²SCAN", "before_relaxation": {"source": "a calculated one from the Alexandria database", "space_group": "C2/c", "cell": {"a": 12.846, "b": 7.246, "c": 5.954, "beta": 91.93}, "sites": [["Ag", "4e", 0, 0.0007, 0.25], ["Ag", "8f", 0.1193, 0.2888, 0.9953], ["Ag", "8f", 0.2264, 0.0011, 0.7453], ["In", "8f", 0.1075, 0.3047, 0.4954]]}}, "values": {"formation_energy_eV_per_atom": -0.033, "energy_above_hull_meV_per_atom": 22, "cohesive_energy_eV_per_atom": 2.77, "band_gap_eV": 0.0, "states_at_fermi_level_per_eV_per_atom": 0.31, "unenhanced_sommerfeld_coefficient_mJ_per_K2_per_mol_of_atoms": 0.72, "density_g_per_cm3": 9.52, "volume_Å3_per_atom": 19.16, "magnetic_order": "none", "dimensions_of_bonding": 3, "is_polar": false, "nearest_neighbours_Å": {"Ag–Ag": 2.86, "Ag–In": 2.87}, "neighbours": {"Ag1": "8 Ag (2 at 2.90, 4 at 2.94 and 2 at 3.00 Å) and 4 In at 2.94 Å [cuboctahedron]", "Ag2": "7 Ag at 2.86 to 3.00 Å and 4 In (2 at 2.93 and 2 at 3.04 Å)", "Ag3": "6 Ag (2 at 2.86, 2 at 2.87 and 2 at 2.94 Å) and 4 In (1 at 2.87, 1 at 2.88 and 2 at 3.01 Å)", "In": "10 Ag at 2.87 to 3.04 Å"}, "shortest_distances_of_other_pairs_Å": {"In–In": 3.74}, "lowest_mixture_of_other_formulas": [{"formula": "Ag3In", "space_group": "Pmmn", "share_of_atoms": 0.914, "formation_energy_eV_per_atom": -0.054, "structure_is_by_analogy": true}, {"formula": "AgIn2", "space_group": "Fm-3m", "share_of_atoms": 0.086, "formation_energy_eV_per_atom": -0.066, "structure_is_by_analogy": true}], "energy_above_that_mixture_meV_per_atom": 22}, "notes_on_the_results": {"notes": ["DFT reaches this structure both by itself and after a learned potential has taken the relaxation's first steps. No distortion of lower symmetry was looked for, except any that an order of spins or orbitals brings, so the crystal may be unstable against one.", "The crystal's relaxation began in space group C2/c with 14 atoms in the primitive cell, and ended within 0.03 Å of the higher symmetry of space group Cccm.", "The AgIn₂ in the mixture lies 19 meV per atom below a measured form, which is in space group I4/mcm (COD 1509415).", "No other structure of this formula was found to lie lower.", "No lower state came from starting with parallel spins."]}, "run_times": {"relaxation_and_ground_state": ["The learned potential PET-MAD, first guess at the structure, which DFT may not use (14 atoms): 11 s on 4 vCPUs (AMD EPYC).", "r²SCAN single point, 3 runs (14 atoms): from 16 s (120 k-points, light settings) to 20 s (32 k-points, spin-polarised) on 4 vCPUs (AMD EPYC), summing to 56 s.", "r²SCAN single point, 2 runs (14 atoms, 120 k-points, spin-polarised, light settings): 9 to 12 s each on 16 vCPUs (AMD EPYC).", "r²SCAN relaxation, 4 runs (14 atoms): from 8 s (50 k-points, 4 steps) to 22 s (336 k-points, 5 steps) on 16 vCPUs (AMD EPYC), summing to 58 s.", "r²SCAN single point with band energies (14 atoms, 192 k-points, bands at 258 k-points): 24 s on 16 vCPUs (AMD EPYC).", "Together these used 32 vCPU-minutes."]}}